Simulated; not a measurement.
{"formula": "YRhGa4Al", "space_group": "P4/mmm", "property": "Bader charges", "method": {"name": "r²SCAN, with Bader's analysis of the density", "program": "our DFT code", "known_error": "In our tests on over 100 crystals, our DFT code's and VASP's mean charges of an element differed by 0.01 e in the median, and by about 0.3 e at most, in perchlorates, where our DFT code's match a calculation with all the electrons."}, "notes": ["A Bader charge is not an oxidation state: in a salt it's usually smaller, and in an alloy it also counts how the atoms share the space.", "Our own script averages the atoms' charges, and gives any maximum of the density on a bond between two like atoms of a non-metal or metalloid to those atoms.", "Electrons between the atoms, as in an electride, count as an atom's unless the density has a maximum there."], "structure": {"cell": {"a": 4.307, "c": 6.775}, "sites": [["Y", "1a", 0, 0, 0], ["Rh", "1b", 0, 0, 0.5], ["Ga", "4i", 0, 0.5, 0.3033], ["Al", "1c", 0.5, 0.5, 0]], "relaxed_in": "r²SCAN", "starting_structure": "a calculated one from the Open Quantum Materials Database"}, "values": {"mean_charges_e": {"Y": 1.46, "Rh": -1.07, "Ga": -0.09, "Al": -0.02}, "mean_basin_volumes_Å3": {"Y": 15.0, "Rh": 19.6, "Ga": 18.1, "Al": 18.5}}, "ground_state": {"method": "r²SCAN", "program": "our DFT code", "energy_above_hull_meV_per_atom": 76, "magnetic_order": "none"}, "run_times": {"this_property": ["Our DFT code, r²SCAN single point with Bader charges (7 atoms, 640 k-points): 15 s on 4 vCPUs (AMD EPYC)."]}}